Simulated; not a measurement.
{"formula": "Ca6PdAu5", "space_group": "Cmmm", "property": "Mössbauer parameters", "of": {"nucleus": "197Au"}, "method": {"name": "r²SCAN", "program": "dft", "known_error": "Those of linear gold(I) were 11 to 38% too small, and those of square-planar gold(III) up to 1.9 mm/s off, most of all where the measured one is near zero."}, "notes": ["Spin–orbit coupling is left out, which can move the gradients at and beside Au. In our tests it moved some heavy elements' by next to nothing, and Bi's in Bi₂Se₃ by over half.", "The line was fitted to shifts from −1.47 to +2.45 mm/s, so one outside that range may be further off."], "caution": "Some of these results are doubtful; see the notes after them.", "values": {"sites": {"Au1": {"isomer_shift_mm_per_s": null, "quadrupole_splitting_mm_per_s": 0.18, "Vzz_1e21_V_per_m2": 1.7, "asymmetry": 0.02, "Vzz_axis": "along c"}, "Au2": {"isomer_shift_mm_per_s": null, "quadrupole_splitting_mm_per_s": -0.24, "Vzz_1e21_V_per_m2": -2.21, "asymmetry": 0.19, "Vzz_axis": "along c"}, "Au3": {"isomer_shift_mm_per_s": null, "quadrupole_splitting_mm_per_s": null}}}, "structure": {"cell": {"a": 5.066, "b": 15.198, "c": 7.198}, "sites": [["Ca", "4k", 0, 0, 0.2485], ["Ca", "8n", 0, 0.3343, 0.2483], ["Pd", "2b", 0.5, 0, 0], ["Au", "2c", 0.5, 0, 0.5], ["Au", "4i", 0, 0.1634, 0], ["Au", "4j", 0, 0.1677, 0.5]], "relaxed_in": "r²SCAN", "starting_structure": "a calculated one from the Alexandria database"}, "ground_state": {"method": "r²SCAN", "program": "dft", "energy_above_hull_meV_per_atom": 38, "magnetic_order": "none"}, "notes_on_the_results": {"notes": ["The parameters are for atoms at rest. Velocities are for the γ ray of 77.3 keV. The splitting has the sign of eQVzz, for the ground level's tabulated quadrupole moment Q of +547 mb (Stone, IAEA, INDC(NDS)-0833, 2021). A site's number counts its element's sites in the structure's order.", "At Au1 the isomer shift comes out as +6.65 mm/s.", "At Au1, a coarser mesh of k-points changes the quadrupole splitting by 0.03 mm/s.", "At Au2 the isomer shift comes out as +6.73 mm/s.", "At Au2, a coarser mesh of k-points changes the quadrupole splitting by 0.02 mm/s.", "At Au3 the isomer shift comes out as +6.56 mm/s.", "At Au3 the calculation gives a quadrupole splitting of +0.02 mm/s, from Vzz = +0.152 along b and η = 0.89 (a coarser mesh of k-points changes it by 0.03 mm/s), with Vzz in 10²¹ V/m². The mesh changes the quadrupole splitting by more than its size, so it isn't given as a value.", "By Löwdin's projections in the DFT code, Au1's d orbitals hold 9.70 electrons, and dxy + dx²−y² − (dxz + dyz)/2 − dz² is 0.00, with z along the axis of Vzz; Au2's d orbitals hold 9.70 electrons, and dxy + dx²−y² − (dxz + dyz)/2 − dz² is 0.00, with z along the axis of Vzz; Au3's d orbitals hold 9.71 electrons, and dxy + dx²−y² − (dxz + dyz)/2 − dz² is 0.00, with z along the axis of Vzz. These counts move charge from anions to cations, so they compare only between sites with like neighbours, and to about 0.03 electron. A positive imbalance makes Vzz more positive, but uneven p orbitals, which aren't counted, often outweigh it.", "The isomer shift is against a source in Pt, from the density at the nucleus by a straight line that is fitted to the measured shifts of 12 sites. It misses those by nearly a fifth of their range, so the shift isn't given as a value."]}, "run_times": {"this_property": ["r²SCAN single point with electric field gradients (12 atoms, 648 k-points): 4.1 min on 4 vCPUs (Intel Xeon).", "r²SCAN single point with electric field gradients on a coarser k-mesh as a check (12 atoms, 320 k-points): 1.9 min on 4 vCPUs (Intel Xeon).", "r²SCAN single point (12 atoms, 320 k-points): 19 s on 16 vCPUs (AMD EPYC).", "Together these used 29 vCPU-minutes."]}}